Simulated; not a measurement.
{"formula": "BaAu", "space_group": "Fm-3m", "property": "Mössbauer parameters", "of": {"nucleus": "197Au"}, "method": {"name": "r²SCAN", "program": "dft", "known_error": "In our tests on ten salts, and no alloy, its splittings missed the measured ones by 0.4 mm/s on average, and by as much where they were small."}, "notes": ["The parameters are for atoms at rest. They are calculated with harder PAW data than usual. Velocities are for the γ ray of 77.3 keV.", "The line was fitted to shifts from −1.47 to +2.45 mm/s, so one outside that range may be further off.", "The values leave out spin–orbit coupling."], "values": {"sites": {"Au": {"isomer_shift_mm_per_s": null, "quadrupole_splitting_mm_per_s": 0}}}, "structure": {"cell": {"a": 6.653}, "sites": [["Ba", "4a", 0, 0, 0], ["Au", "4b", 0.5, 0.5, 0.5]], "relaxed_in": "r²SCAN", "starting_structure": "a calculated one from the Open Quantum Materials Database"}, "ground_state": {"method": "r²SCAN", "program": "dft", "energy_above_hull_meV_per_atom": 31, "magnetic_order": "none"}, "notes_on_the_results": {"notes": ["At Au the isomer shift comes out as +8.76 mm/s.", "By Löwdin's projections, Au's d orbitals hold 9.73 electrons. These counts move charge from anions to cations, so they compare only between sites with like neighbours, and to about 0.03 electron.", "The isomer shift is against a source in Pt, from the density at the nucleus by a straight line that is fitted to the measured shifts of 12 sites. It misses those by nearly a fifth of their range, so the shift isn't given as a value.", "The remaining notes are on the crystal's structure and ground state.", "The crystal lies 31 meV per atom above another structure of this formula, a measured one (COD 1510584) in space group Pnma."]}, "run_times": {"this_property": ["r²SCAN single point with electric field gradients, 2 runs (2 atoms, 800 eV cutoff): 22 s (5,488 k-points) and 45 s (24×24×24 k-mesh) on 4 vCPUs (Intel Xeon).", "r²SCAN single point (2 atoms, 14×14×14 k-mesh): 9 s on 4 vCPUs (Intel Xeon).", "Together these used 5.1 vCPU-minutes."]}}